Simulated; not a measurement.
{"formula": "NbAsO4", "space_group": "P2_1", "property": "spin–orbit splittings at the band edges", "method": {"name": "r²SCAN with spin–orbit coupling", "program": "dft", "known_error": "In our tests on 11 semiconductors with no atom heavier than tellurium, r²SCAN's split-off energies were typically 5% under the measured ones (in Carrier and Wei, arXiv:cond-mat/0403409), while its gaps are usually too narrow, and its spin splittings have had only one test against measurement (Sakano et al., arXiv:1205.3005)."}, "notes": ["The bands, and so the gap, were made self-consistent with spin–orbit coupling, with no atom moved.", "Coordinates of k are in the reciprocal axes of the conventional cell.", "The remaining notes are on the crystal's structure and ground state.", "In a wide-gap oxide of Ti, V, Nb, Ta, Mo or W, the gap in r²SCAN is typically 0 to 15% below the measured edge of absorption, by our tests."], "caution": "The crystal's structure or ground state is in some doubt; see the notes after the results.", "structure": {"cell": {"a": 5.621, "b": 5.362, "c": 6.977, "beta": 109}, "sites": [["Nb", "2a", 0.1522, 0, 0.1965], ["As", "2a", 0.2918, 0.8514, 0.6837], ["O", "2a", 0.0672, 0.7366, 0.0218], ["O", "2a", -0.0619, 0.1139, 0.3475], ["O", "2a", 0.3253, 0.8153, 0.4408], ["O", "2a", 0.5587, 0.6628, 0.8185]], "relaxed_in": "r²SCAN", "starting_structure": "a calculated one from the Alexandria database"}, "values": {"r²SCAN_gap_without_the_coupling_eV": 3.18, "r²SCAN_gap_with_the_coupling_eV": 3.16, "valence_top_at": "zone-boundary point k = (0.5, 0.5, −0.5)", "conduction_bottom_at": "near k = (0.4, 0, −0.04)", "valence_spin_splitting_meV": 0, "valence_spin_splitting_coefficient_α_eV_Å": "under 0.05", "conduction_spin_splitting_meV": 24, "conduction_spin_splitting_coefficient_α_eV_Å": 0.1}, "ground_state": {"method": "r²SCAN", "program": "dft", "energy_above_hull_meV_per_atom": 40, "magnetic_order": "none"}, "notes_on_the_results": {"notes": ["Without the coupling, neither edge is a threefold level that lies clear of the other bands, so no split-off energy is given.", "Spins at the valence edge: the band's two branches lie within 1 meV of each other. Near the zone-boundary point k = (0.5, 0.5, −0.5) they have no splitting that is linear in k, or one with a coefficient under 0.05 eV Å. The fit gives about 0.037, which is too small to be resolved here.", "Spins at the conduction edge: the band's two branches lie 24 meV apart. The edge lies 0.141 Å⁻¹ from the zone-boundary point k = (0.5, 0, 0), where time reversal makes them meet, and 10 meV lower than the band there. Near that point they part by 2αk, with a linear coefficient α of 0.10 eV Å along [3 0 1] and next to nothing across it. The spins keep mostly to one axis, roughly along [2 0 3]. Their component along it makes up 94% of their squared length, with each direction of k weighted by its splitting squared. Rashba's pattern makes up 17% of the spins' squared length, with the same weights.", "The remaining notes are on the crystal's structure and ground state.", "The crystal's relaxation moved far from the starting structure.", "Another structure of this formula, one built by analogy with a form of BiNbO₄, in space group P-1, lies 21 meV per atom below the crystal."]}, "run_times": {"this_property": ["r²SCAN+SOC single point with band energies (12 atoms, 48 k-points, with a search for the band edges over many further k-points): 42 s on 16 vCPUs (Intel Xeon)."]}}